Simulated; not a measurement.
{"title": "Ligand exchange on a hydrogen-ended face, on Ge(100)-(2×1), with one H on each dimer atom: MoO₂Cl₂ binds at Ge–H and loses Cl as HCl", "sort": "ligand exchange on a hydrogen-ended face", "process": "Steps of this sort occur in a precursor's half-cycle of atomic layer deposition. These molecules and this surface are one of many combinations that were calculated for comparison, and need not be a working process.", "equation": "Ge–H* + MoO₂Cl₂ → Ge–MoO₂Cl* + HCl", "notation": "A star marks what is bound to the surface.", "surface": "Ge(100)-(2×1), with one H on each dimer atom", "molecules": ["MoO₂Cl₂, dichlorodioxomolybdenum", "HCl, hydrogen chloride"], "series": [{"series": "on several surfaces: MoO₂Cl₂ binds at X–H and loses Cl as HCl", "what_changes": "the surface", "here": "Ge(100)-(2×1), with one H on each dimer atom"}], "method": {"slab": "The slab was cut from the bulk crystal, with 7 atomic layers and an H-capped back. The lowest 2 layers and their H are held. The cell has r²SCAN+rVV10's own lattice constants. For this record DFT relaxed all but the 32 held atoms of the slab's 80 (Ge₅₆H₂₄), in a periodic cell of 11.31 by 11.31 Å at 90° (1.28 nm²) that is 27.5 Å high.", "dft": "Plane-wave PAW DFT in our DFT code, with a cutoff of 540 eV (around which the plane waves fade out), a 2×2 mesh of k-points shifted from Γ by 0.5 and 0.5 of a step, Gaussian smearing of 0.01 eV and a dipole correction. Each gas is one molecule in a box, at the same cutoff. Structures were converged on r²SCAN+rVV10's own forces, to 0.03 eV/Å unless a doubt says otherwise, by our optimiser, in which a learned potential only chooses the next point. Each energy is then a single point with a search for lower electronic states, magnetic ones included. The values in HSE06-D3(BJ), rev-vdW-DF2 and RPBE are such single points on r²SCAN+rVV10's structures, and not those methods' own minima or saddles. RPBE has no dispersion term, so can put a state that dispersion binds, as it does a large adsorbed molecule, far too high. The values on a finer k-mesh are single points on the same structures. VASP 6.6.1 repeated r²SCAN+rVV10's single points, with its own PAW datasets and a cutoff of 600 eV.", "search": "Paths were searched with the potential PET-MAD (PET-MAD-S 1.6, learned from r²SCAN without spin), with D3(BJ) added. From 2 choices of reacting atoms it relaxed 224 poses with the bonds half made, tried to climb from 32 of them to saddles, and drove the bonds from 20 other starts, and found 43 paths, repeats included. A second learned potential made 153 further searches for saddles and relaxed 200 poses of the adsorbed gas. 10 of the lowest paths were then tried in DFT. The record gives one that runs downhill from the gas if there is one, and otherwise the lowest, preferring those without side reactions. Each saddle has a negative curvature in DFT, and was followed down on both sides. A lower path, or another reaction altogether, may exist. Any barrier between the gas and the path's start wasn't searched for in DFT.", "clusters": "A value “on a cluster” is the slab's in HSE06-D3(BJ), plus the named method's less HSE06-D3(BJ)'s on H10Cl2Ge4MoO2, which is cut from each structure around the reacting atoms, with H on its 8 cut bonds. A gas is its own cluster. Those runs are our DFT code's, all-electron and scalar-relativistic, with the functionals in x2c-TZVPPall with added diffuse functions, and with no counterpoise correction. CCSD(T) is on restricted Hartree–Fock orbitals, with a frozen core and frozen natural orbitals, in x2c-TZVPPall, and MP2 adds the step to x2c-QZVPPall with diffuse functions, without extrapolating. Whatever the cluster leaves out, such as most of a molecule's binding by dispersion, stays the hybrid's. As a test of the cut, the change from r²SCAN+rVV10 to HSE06-D3(BJ) in the barrier differs by 0.04 eV between cluster and slab, or 3% of that value.", "zero_point_terms": "They are harmonic, from the vibrations of 11 atoms at and around the reacting bonds, with all the others held. Each is for r²SCAN+rVV10's own states, and needn't suit a method whose value is between others.", "warnings": "The optimiser's points go through the program's interface for dynamics, which can warn of a trajectory's energy whenever the search jumps to an unrelated structure. A real change of electronic state at a given structure shows against its single point, and is then listed as a doubt."}, "known_errors": ["This sort of step hasn't been checked against measurements. Where 17 of our saddles' energies from the gas were set against experiments, mostly for small molecules on silicon and metals, r²SCAN+rVV10 was off by 0.38 eV on average (70% of their mean size), and too low in 16. On the same structures the error was 0.30 eV (55%) in rev-vdW-DF2, 0.28 eV (51%) in RPBE.", "In 97 random steps of this kind, searched with one potential, a second search with twice the tries found a path more than 0.1 eV lower, or one with no barrier, in 16, where barriers averaged 0.9 eV. Three slower ones hadn't ended, and neither search can find a mechanism that wasn't among its routes.", "On our structures, mostly of non-metals, VASP's single points repeated 133 of r²SCAN+rVV10's barriers to 0.008 eV on average (1% of their mean size), and 159 reaction energies to 0.012 eV (1%). A finer k-mesh moved such values by under 0.01 eV on average (under 1%), and by 0.17 eV at most.", "Energies are electronic ones, extrapolated to no smearing, with no zero-point, thermal or entropy terms and no spin–orbit coupling. They hold for this slab and coverage, and the slab's size wasn't varied for this case."], "reacting_bonds": {"site_and_mechanism": "at a GeH bonded to three Ge, with that group's own hydrogen", "bonds_to_form": ["H74–Cl85", "Mo81–Ge50"], "bonds_to_break": ["Ge50–H74"], "bonds_free_to_break_or_stay": ["Mo81–Cl85"]}, "outcome": "One saddle was found on the path.", "values": [{"quantity": "barrier", "definition": "The energy of the saddle less that of the adsorbed complex. The path itself starts 0.05 eV above the latter, and no barrier between those two was calculated.", "eV": {"r²SCAN+rVV10": 1.11, "CCSD(T) on a cluster": 1.2, "HSE06-D3(BJ)": 1.07, "rev-vdW-DF2": 1.05, "RPBE": 1.28, "ωB97M-V on a cluster": 1.3, "r²SCAN+rVV10 on a finer k-mesh": 1.11, "r²SCAN+rVV10 in VASP": 1.1}, "agreement": "The slab's 3 methods with dispersion span 0.06 eV, or 5% of r²SCAN+rVV10's value.", "zero_point_term_to_add_eV": {"r²SCAN+rVV10": -0.09}}, {"quantity": "saddle's energy from the gas", "definition": "The energy of the saddle less that of the reactants apart. It's negative where the saddle lies below the gas's level.", "eV": {"r²SCAN+rVV10": 0.64, "CCSD(T) on a cluster": null, "HSE06-D3(BJ)": 0.39, "rev-vdW-DF2": 0.67, "RPBE": 1.67, "ωB97M-V on a cluster": 0.67, "r²SCAN+rVV10 on a finer k-mesh": 0.64, "r²SCAN+rVV10 in VASP": 0.62}, "agreement": "The slab's 3 methods with dispersion agree on the sign, and span 0.28 eV, or 44% of r²SCAN+rVV10's value. RPBE, without dispersion, has the same sign as r²SCAN+rVV10.", "zero_point_term_to_add_eV": {"r²SCAN+rVV10": -0.07}}, {"quantity": "reverse barrier", "definition": "The energy of the saddle less that of the path's end.", "eV": {"r²SCAN+rVV10": 0.45, "CCSD(T) on a cluster": 0.66, "HSE06-D3(BJ)": 0.54, "rev-vdW-DF2": 0.46, "RPBE": 0.65, "ωB97M-V on a cluster": 0.74, "r²SCAN+rVV10 on a finer k-mesh": 0.45, "r²SCAN+rVV10 in VASP": 0.46}, "agreement": "The slab's 3 methods with dispersion span 0.09 eV, or 20% of r²SCAN+rVV10's value.", "zero_point_term_to_add_eV": {"r²SCAN+rVV10": -0.07}}, {"quantity": "largest rise", "definition": "Each method's own largest rise from one state to a later one, between the reactants and the products, among the states that it calculated. In r²SCAN+rVV10 it's from the adsorbed complex to the saddle.", "eV": {"r²SCAN+rVV10": 1.11, "CCSD(T) on a cluster": 1.2, "HSE06-D3(BJ)": 1.07, "rev-vdW-DF2": 1.05, "RPBE": 1.67, "ωB97M-V on a cluster": 1.3, "r²SCAN+rVV10 on a finer k-mesh": 1.11, "r²SCAN+rVV10 in VASP": 1.1}, "agreement": "The slab's 3 methods with dispersion span 0.06 eV, or 5% of r²SCAN+rVV10's value.", "zero_point_term_to_add_eV": {"r²SCAN+rVV10": -0.09}}, {"quantity": "adsorption energy", "definition": "The energy of the adsorbed complex less that of the reactants apart. It's negative where the gas binds, before it reacts. Only places near the reacting sites were searched.", "eV": {"r²SCAN+rVV10": -0.48, "CCSD(T) on a cluster": null, "HSE06-D3(BJ)": -0.68, "rev-vdW-DF2": -0.38, "RPBE": 0.39, "ωB97M-V on a cluster": -0.64, "r²SCAN+rVV10 on a finer k-mesh": -0.48, "r²SCAN+rVV10 in VASP": -0.49}, "agreement": "The slab's 3 methods with dispersion agree on the sign, and span 0.30 eV, or 63% of r²SCAN+rVV10's value. RPBE, without dispersion, has the opposite sign to r²SCAN+rVV10.", "zero_point_term_to_add_eV": {"r²SCAN+rVV10": 0.02}}, {"quantity": "reaction energy", "definition": "The energy of the products apart less that of the reactants apart. It's negative where the step releases energy. The surface after was relaxed from this path's end, and may not be in its lowest form.", "eV": {"r²SCAN+rVV10": 0.44, "CCSD(T) on a cluster": null, "HSE06-D3(BJ)": 0.1, "rev-vdW-DF2": 0.4, "RPBE": 0.84, "ωB97M-V on a cluster": 0.19, "r²SCAN+rVV10 on a finer k-mesh": 0.44, "r²SCAN+rVV10 in VASP": 0.41}, "agreement": "The slab's 3 methods with dispersion agree on the sign, and span 0.34 eV, or 77% of r²SCAN+rVV10's value. RPBE, without dispersion, has the same sign as r²SCAN+rVV10.", "zero_point_term_to_add_eV": {"r²SCAN+rVV10": -0.04}}, {"quantity": "reaction energy before anything leaves", "definition": "The energy of the path's end less that of the reactants apart.", "eV": {"r²SCAN+rVV10": 0.18, "CCSD(T) on a cluster": null, "HSE06-D3(BJ)": -0.15, "rev-vdW-DF2": 0.21, "RPBE": 1.03, "ωB97M-V on a cluster": -0.07, "r²SCAN+rVV10 on a finer k-mesh": 0.19, "r²SCAN+rVV10 in VASP": 0.16}, "agreement": "The slab's 3 methods with dispersion disagree on the sign, and span 0.36 eV, or 200% of r²SCAN+rVV10's value. RPBE, without dispersion, has the same sign as r²SCAN+rVV10. ωB97M-V on a cluster has the opposite sign to r²SCAN+rVV10.", "zero_point_term_to_add_eV": {"r²SCAN+rVV10": 0.0}}, {"quantity": "desorption energy of what leaves", "definition": "The energy of the products apart less that of the path's end. It includes the surface's relaxation afterwards, and no barrier to it was searched for.", "eV": {"r²SCAN+rVV10": 0.25, "CCSD(T) on a cluster": 0.23, "HSE06-D3(BJ)": 0.25, "rev-vdW-DF2": 0.19, "RPBE": -0.19, "ωB97M-V on a cluster": 0.26, "r²SCAN+rVV10 on a finer k-mesh": 0.25, "r²SCAN+rVV10 in VASP": 0.26}, "agreement": "The slab's 3 methods with dispersion agree on the sign, and span 0.06 eV, or 24% of r²SCAN+rVV10's value. RPBE, without dispersion, has the opposite sign to r²SCAN+rVV10.", "zero_point_term_to_add_eV": {"r²SCAN+rVV10": -0.04}}], "rate_constants": {"about": "log₁₀ of rates in s⁻¹ over one saddle at one site, by harmonic transition-state theory. Each takes its method's energies, and r²SCAN+rVV10's quantum vibrations of the atoms that the zero-point terms cover, with those under 50 cm⁻¹ raised to that. The spread is that of the methods with dispersion. It isn't the whole error, since tunnelling, other paths, anharmonic motion and the other atoms' entropy are left out. None is given where a barrier is too low for the theory, or from a molecule that the method binds by under 3kT. They haven't been checked against measurements, and aren't rates of growth or etching.", "tables": [{"of": "From the gas over the saddle. It's for a free site and an ideal gas at 1 Torr, and holds while adsorbed molecules mostly desorb again. None is given where they would mostly fill the site.", "rates": [{"celsius": 100, "log10_per_second": {"r²SCAN+rVV10": -7.5, "HSE06-D3(BJ)": -4.2, "rev-vdW-DF2": -7.9, "RPBE": -21.5, "ωB97M-V on a cluster": -7.9}, "spread_in_decades": 3.7}, {"celsius": 200, "log10_per_second": {"r²SCAN+rVV10": -5.7, "HSE06-D3(BJ)": -3.1, "rev-vdW-DF2": -6.0, "RPBE": -16.7, "ωB97M-V on a cluster": -6.0}, "spread_in_decades": 2.9}, {"celsius": 300, "log10_per_second": {"r²SCAN+rVV10": -4.4, "HSE06-D3(BJ)": -2.3, "rev-vdW-DF2": -4.7, "RPBE": -13.5, "ωB97M-V on a cluster": -4.7}, "spread_in_decades": 2.4}, {"celsius": 400, "log10_per_second": {"r²SCAN+rVV10": -3.5, "HSE06-D3(BJ)": -1.7, "rev-vdW-DF2": -3.8, "RPBE": -11.3, "ωB97M-V on a cluster": -3.8}, "spread_in_decades": 2.1}]}, {"of": "From the adsorbed complex over the saddle. The molecule can desorb instead, so this doesn't rank gases by how readily they react.", "rates": [{"celsius": 100, "log10_per_second": {"r²SCAN+rVV10": -1.3, "CCSD(T) on a cluster": null, "HSE06-D3(BJ)": -0.7, "rev-vdW-DF2": -0.5, "RPBE": null, "ωB97M-V on a cluster": -3.9}}, {"celsius": 200, "log10_per_second": {"r²SCAN+rVV10": 1.6, "CCSD(T) on a cluster": null, "HSE06-D3(BJ)": 2.1, "rev-vdW-DF2": 2.3, "RPBE": null, "ωB97M-V on a cluster": -0.4}}, {"celsius": 300, "log10_per_second": {"r²SCAN+rVV10": 3.6, "CCSD(T) on a cluster": null, "HSE06-D3(BJ)": 4.0, "rev-vdW-DF2": 4.2, "RPBE": null, "ωB97M-V on a cluster": 1.9}}, {"celsius": 400, "log10_per_second": {"r²SCAN+rVV10": 5.0, "CCSD(T) on a cluster": null, "HSE06-D3(BJ)": 5.3, "rev-vdW-DF2": 5.5, "RPBE": null, "ωB97M-V on a cluster": 3.6}}]}, {"of": "Backwards from the path's end over the saddle. The molecule can desorb instead, so this doesn't rank gases by how readily they react.", "rates": [{"celsius": 100, "log10_per_second": {"r²SCAN+rVV10": 6.4, "CCSD(T) on a cluster": 3.7, "HSE06-D3(BJ)": 5.2, "rev-vdW-DF2": 6.4, "RPBE": null, "ωB97M-V on a cluster": 2.6}, "spread_in_decades": 3.8}, {"celsius": 200, "log10_per_second": {"r²SCAN+rVV10": 7.5, "CCSD(T) on a cluster": 5.3, "HSE06-D3(BJ)": 6.5, "rev-vdW-DF2": 7.4, "RPBE": null, "ωB97M-V on a cluster": 4.5}, "spread_in_decades": 3.0}, {"celsius": 300, "log10_per_second": {"r²SCAN+rVV10": 8.2, "CCSD(T) on a cluster": 6.4, "HSE06-D3(BJ)": 7.4, "rev-vdW-DF2": 8.1, "RPBE": null, "ωB97M-V on a cluster": 5.7}, "spread_in_decades": 2.5}, {"celsius": 400, "log10_per_second": {"r²SCAN+rVV10": 8.6, "CCSD(T) on a cluster": 7.1, "HSE06-D3(BJ)": 8.0, "rev-vdW-DF2": null, "RPBE": null, "ωB97M-V on a cluster": 6.5}}]}]}, "notes": ["A separate search over sites and conformers found no product of this equation alone that lies more than 0.05 eV below this path's.", "CCSD(T) on a cluster gave no energy for the arriving gas. Its T₁ diagnostic of 0.025 is too large for one reference to be trusted."], "states": {"about": "All of these are r²SCAN+rVV10's, unless a key names another method. An atom's number is its place in the cell, and a bonded neighbour is any atom within about 1.3 times the sum of the covalent radii, which at a saddle can be a mere contact. Energies count from the surface before the step, with any arriving gas far away. An imaginary wavenumber is from DFT's curvature along a direction that the optimiser's model gave, so its size is a lower limit. Stiff vibrations are the harmonic ones above 1300 cm⁻¹, of the atoms around the reacting bonds alone. Bader's charges are left out where their basins were doubtful, and on a slab with covalent bonds between like atoms, where their signs can mislead. Löwdin's are on another scale, and are too positive by the electrons that their orbitals miss, as their mean shows. A slab's gap and edges are those of the whole thin slab at its k-points, surface states and underside included, so they aren't the material's own. Those points omit Γ, so they can overstate even the slab's gap, and serve only to compare states. Where a molecule has no bound empty level, its LUMO is a state of its box. The dipole is the whole cell's, and is positive where its positive end is on top.", "in_order": [{"state": "the surface before the step", "is": "a minimum", "lengths_Å": {"Ge50–H74": 1.54}, "stiff_vibrations_per_cm": [2048, 2056], "bonded_neighbours_Å": {"Ge50": "H74 1.54, Ge42 2.45, Ge47 2.45, Ge53 2.50", "H74": "Ge50 1.54"}, "loewdin_charges_e": {"Ge50": 0.1, "H74": -0.02, "mean of all atoms": 0.03}, "gap_eV": {"r²SCAN+rVV10": 1.39, "HSE06-D3(BJ)": 1.79}, "band_edges_from_the_vacuum_eV": {"r²SCAN+rVV10": {"highest_filled": -4.93, "lowest_empty": -3.54}, "HSE06-D3(BJ)": {"highest_filled": -5.11, "lowest_empty": -3.32}}, "dipole_e_Å": -0.01}, {"state": "the arriving gas", "is": "a molecule of MoO₂Cl₂", "lengths_Å": {"Mo81–Cl85": 2.25}, "bonded_neighbours_Å": {"Mo81": "O82 1.68, O83 1.68, Cl85 2.25, Cl84 2.25", "Cl85": "Mo81 2.25"}, "loewdin_charges_e": {"Mo81": 1.56, "Cl85": -0.27, "mean of all atoms": 0.04}, "homo_lumo_gap_eV": {"r²SCAN+rVV10": 4.18, "HSE06-D3(BJ)": 5.28}}, {"state": "the adsorbed complex", "is": "a minimum off the path, the lowest that was found with the gas whole, which may lie at another site", "energy_eV": -0.48, "lengths_Å": {"Mo81–Cl85": 2.26, "Mo81–H75": 2.59, "Mo81–Ge51": 3.85}, "stiff_vibrations_per_cm": [2052, 2066], "bonded_neighbours_Å": {"Ge51": "H75 1.55, Ge44 2.44, Ge43 2.44, Ge56 2.49", "H75": "Ge51 1.55", "Mo81": "O82 1.67, O83 1.69, Cl84 2.25, Cl85 2.26", "Cl85": "Mo81 2.26"}, "loewdin_charges_e": {"Ge51": 0.11, "H75": -0.09, "Mo81": 1.54, "Cl85": -0.27, "mean of all atoms": 0.03}, "gap_eV": {"r²SCAN+rVV10": 0.56, "HSE06-D3(BJ)": 0.99}, "dipole_e_Å": -0.08}, {"state": "the path's start", "is": "a minimum", "energy_eV": -0.43, "lengths_Å": {"H74–Cl85": 3.15, "Mo81–Ge50": 4.13, "Ge50–H74": 1.54, "Mo81–Cl85": 2.25}}, {"state": "the saddle", "is": "a saddle", "energy_eV": 0.64, "lengths_Å": {"H74–Cl85": 1.53, "Mo81–Ge50": 2.74, "Ge50–H74": 1.92, "Mo81–Cl85": 2.63}, "angles_deg": {"Ge50–H74–Cl85": 159, "Mo81–Cl85–H74": 52, "H74–Ge50–Mo81": 49, "Cl85–Mo81–Ge50": 78}, "imaginary_wavenumber_per_cm": 408, "stiff_vibrations_per_cm": [2065], "bonded_neighbours_Å": {"Ge50": "H74 1.92, Ge47 2.44, Ge42 2.46, Ge53 2.51, Mo81 2.74", "H74": "Cl85 1.53, Ge50 1.92, Mo81 2.06", "Mo81": "O82 1.68, O83 1.71, H74 2.06, Cl84 2.28, Cl85 2.63, Ge50 2.74", "Cl85": "H74 1.53, Mo81 2.63"}, "loewdin_charges_e": {"Ge50": -0.07, "H74": 0.13, "Mo81": 1.43, "Cl85": -0.24, "mean of all atoms": 0.03}, "gap_eV": {"r²SCAN+rVV10": 1.07, "HSE06-D3(BJ)": 1.56}, "dipole_e_Å": -0.36}, {"state": "the path's end", "is": "a minimum", "energy_eV": 0.18, "lengths_Å": {"H74–Cl85": 1.29, "Mo81–Ge50": 2.58, "Ge50–H74": 3.46, "Mo81–Cl85": 3.26}, "stiff_vibrations_per_cm": [1974, 2815], "bonded_neighbours_Å": {"Ge50": "Ge47 2.45, Ge42 2.48, Ge53 2.50, Mo81 2.58", "H74": "Cl85 1.29", "Mo81": "O82 1.68, O83 1.69, Cl84 2.28, Ge50 2.58", "Cl85": "H74 1.29"}, "loewdin_charges_e": {"Ge50": -0.18, "H74": 0.27, "Mo81": 1.41, "Cl85": -0.14, "mean of all atoms": 0.03}, "gap_eV": {"r²SCAN+rVV10": 0.98, "HSE06-D3(BJ)": 1.44}, "dipole_e_Å": -0.27}, {"state": "the surface after the step", "is": "a minimum", "lengths_Å": {"Mo81–Ge50": 2.57}, "stiff_vibrations_per_cm": [2063], "bonded_neighbours_Å": {"Ge50": "Ge47 2.45, Ge42 2.48, Ge53 2.50, Mo81 2.57", "Mo81": "O82 1.68, O83 1.69, Cl84 2.27, Ge50 2.57"}, "loewdin_charges_e": {"Ge50": -0.2, "Mo81": 1.42, "mean of all atoms": 0.03}, "gap_eV": {"r²SCAN+rVV10": 0.86, "HSE06-D3(BJ)": 1.3}, "band_edges_from_the_vacuum_eV": {"r²SCAN+rVV10": {"highest_filled": -5.4, "lowest_empty": -4.54}, "HSE06-D3(BJ)": {"highest_filled": -5.57, "lowest_empty": -4.27}}, "dipole_e_Å": -0.33}, {"state": "the leaving gas", "is": "a molecule of HCl", "lengths_Å": {"H74–Cl85": 1.28}, "stiff_vibrations_per_cm": [2975], "bonded_neighbours_Å": {"H74": "Cl85 1.28", "Cl85": "H74 1.28"}, "loewdin_charges_e": {"H74": 0.28, "Cl85": -0.19, "mean of all atoms": 0.05}, "homo_lumo_gap_eV": {"r²SCAN+rVV10": 7.77, "HSE06-D3(BJ)": 8.29}}]}, "structures": {"about": "Positions in Å of the reacting groups and the atoms that hold them, with the vacuum along +z. The slab is periodic in its plane, so two bonded atoms may be printed a cell apart. The minima and saddles are r²SCAN+rVV10's.", "the path's start": "Ge42 7.15 6.99 14.01; Ge47 9.99 9.82 14.00; Ge50 9.04 7.94 15.24; Ge53 10.80 6.17 15.25; H74 8.71 8.30 16.70; Mo81 6.22 8.96 18.08; O82 7.37 10.18 18.06; O83 5.81 8.60 16.48; Cl84 4.39 9.67 19.18; Cl85 7.03 7.13 19.10", "the saddle": "Ge42 7.14 6.97 13.99; Ge47 10.02 9.84 13.96; Ge50 9.09 7.92 15.16; Ge53 10.84 6.13 15.23; H74 8.87 7.36 16.98; Mo81 7.62 8.99 17.21; O82 8.58 9.91 18.23; O83 7.22 9.96 15.87; Cl84 5.55 8.54 18.08; Cl85 8.27 6.64 18.19", "the path's end": "Ge42 7.14 6.99 14.01; Ge47 10.00 9.81 13.94; Ge50 9.04 7.97 15.24; Ge53 10.79 6.19 15.24; H74 9.67 5.93 17.96; Mo81 8.10 9.09 17.38; O82 9.30 9.09 18.56; O83 8.01 10.65 16.74; Cl84 6.00 8.45 17.99; Cl85 8.42 5.97 18.29"}, "run_times": ["search for the step's paths with the learned potential PET-MAD and D3(BJ) (85 atoms): 1,313 s on 16 vCPUs (AMD EPYC).", "first guesses at the step's saddles with the learned potential PET-MAD and D3(BJ) (85 atoms): 284 s on 16 vCPUs (AMD EPYC).", "searches for saddles and their ends with a learned potential, and not DFT, 3 runs (85 atoms): 16 to 156 s each on one shared H100.", "relaxations with a learned potential, and not DFT, 2 runs (83 to 85 atoms): 23 to 29 s each on one shared H100.", "checks of the proposed structures with the learned potential PET-MAD and D3(BJ), 2 runs (85 atoms): 36 to 140 s each on 8 vCPUs (AMD EPYC).", "r²SCAN+rVV10 relaxation in our DFT code, with the learned potential PET-MAD choosing the steps, 10 runs (80 to 85 atoms): 78 to 496 s each on 16 vCPUs (AMD EPYC, Intel Xeon).", "r²SCAN+rVV10 single point in our DFT code, with a search for lower electronic states, 13 runs (80 to 85 atoms): 132 to 872 s each on 16 vCPUs (AMD EPYC, Intel Xeon).", "r²SCAN+rVV10 relaxation of a molecule in our DFT code, with the learned potential PET-MAD choosing the steps, 2 runs (2 to 5 atoms): 17 to 29 s each on 8 vCPUs (AMD EPYC).", "r²SCAN+rVV10 single point of a molecule in our DFT code, with a search for lower electronic states, 4 runs (2 to 5 atoms): 20 to 40 s each on 8 vCPUs (AMD EPYC, Intel Xeon).", "r²SCAN+rVV10 search for saddles and their ends in our DFT code, with the learned potential PET-MAD choosing the steps (85 atoms): 3,461 s on 16 vCPUs (AMD EPYC).", "search for the lowest product with the learned potential PET-MAD and D3(BJ) (85 atoms): 201 s on 16 vCPUs (Intel Xeon).", "rev-vdW-DF2 single point of a molecule in our DFT code, with a search for lower electronic states, 2 runs (2 to 5 atoms): 15 to 18 s each on 8 vCPUs (AMD EPYC).", "RPBE single point of a molecule in our DFT code, with a search for lower electronic states, 2 runs (2 to 5 atoms): 9 s each on 8 vCPUs (AMD EPYC).", "HSE06-D3(BJ) single point of a molecule in our DFT code, with a search for lower electronic states, 2 runs (2 to 5 atoms): 13 to 19 s each on 8 vCPUs (AMD EPYC).", "rev-vdW-DF2 single point in our DFT code, with a search for lower electronic states (80 atoms): 112 s on 16 vCPUs (AMD EPYC).", "RPBE single point in our DFT code, with a search for lower electronic states (80 atoms): 103 s on 16 vCPUs (AMD EPYC).", "HSE06-D3(BJ) single point in our DFT code, with a search for lower electronic states (80 atoms): 24 s on one H200.", "r²SCAN+rVV10 single point in our DFT code, with a search for lower electronic states (80 atoms): 149 s on 32 vCPUs (AMD EPYC).", "rev-vdW-DF2 single points on 4 structures in our DFT code, with a search for lower electronic states (85 atoms): 764 s on 16 vCPUs (AMD EPYC).", "RPBE single points on 4 structures in our DFT code, with a search for lower electronic states (85 atoms): 600 s on 16 vCPUs (AMD EPYC).", "HSE06-D3(BJ) single points on 4 structures in our DFT code, with a search for lower electronic states (85 atoms): 97 s on one H200.", "r²SCAN+rVV10 single points on 4 structures in our DFT code, with a search for lower electronic states (85 atoms): 1,508 s on 32 vCPUs (AMD EPYC).", "r²SCAN+rVV10 force constants by finite differences in our DFT code, 5 runs (80 to 85 atoms): 662 to 1,544 s each on 16 vCPUs (AMD EPYC).", "r²SCAN+rVV10 force constants by finite differences in our DFT code, 2 runs (2 to 5 atoms): 29 to 70 s each on 8 vCPUs (AMD EPYC).", "single points of a molecule or a capped cluster in HSE06-D3(BJ), ωB97M-V, r²SCAN+rVV10, in a triple-zeta basis, in our DFT code, 7 runs (2 to 19 atoms): 5 to 53 s each on 8 vCPUs (AMD EPYC, Intel Xeon).", "CCSD(T) of a molecule or a capped cluster in a triple-zeta basis, with MP2 in a quadruple-zeta one, in our DFT code, 2 runs (5 to 14 atoms): 16 to 46 s each on 16 vCPUs (AMD EPYC).", "CCSD(T) of a molecule or a capped cluster in a triple-zeta basis, with MP2 in a quadruple-zeta one, in our DFT code, 4 runs (17 to 19 atoms): 119 to 165 s each on 32 vCPUs (AMD EPYC).", "CCSD(T) of a molecule or a capped cluster in a triple-zeta basis, with MP2 in a quadruple-zeta one, in our DFT code (2 atoms): 3 s on 8 vCPUs (Intel Xeon)."]}